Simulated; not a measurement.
{"formula": "Ba2AgIn", "space_group": "P4/mmm", "property": "Bader charges", "method": {"name": "r²SCAN, with Bader's analysis of the density", "program": "our DFT code", "known_error": "In our tests on over 100 crystals, our DFT code's and VASP's mean charges of an element differed by 0.01 e in the median, and by about 0.3 e at most, in perchlorates, where our DFT code's match a calculation with all the electrons."}, "notes": ["A Bader charge is not an oxidation state: in a salt it's usually smaller, and in an alloy it also counts how the atoms share the space.", "Our own script averages the atoms' charges, and gives any maximum of the density on a bond between two like atoms of a non-metal or metalloid to those atoms.", "Electrons between the atoms, as in an electride, count as an atom's unless the density has a maximum there."], "values": {"mean_charges_e": {"Ba": 1.12, "Ag": -1.05, "In": -1.18}, "mean_basin_volumes_Å3": {"Ba": 30.9, "Ag": 38.3, "In": 45.4}}, "structure": {"cell": {"a": 4.07, "c": 8.782}, "sites": [["Ba", "2g", 0, 0, 0.24], ["Ag", "1c", 0.5, 0.5, 0], ["In", "1d", 0.5, 0.5, 0.5]], "relaxed_in": "r²SCAN", "starting_structure": "a calculated one from the Alexandria database"}, "ground_state": {"method": "r²SCAN", "program": "our DFT code", "energy_above_hull_meV_per_atom": 52, "magnetic_order": "none"}, "notes_on_the_results": {"notes": ["The remaining notes are on the crystal's structure and ground state.", "The crystal's relaxation began in space group Pmmm with 4 atoms in the primitive cell, and ended within 0.03 Å of the higher symmetry of space group P4/mmm.", "Another structure of this formula, one from Alexandria in space group P2_1/m, lies 20 meV per atom below the crystal."]}, "run_times": {"this_property": ["Our DFT code, r²SCAN single point with Bader charges (4 atoms, 1,440 k-points): 16 s on 4 vCPUs (Intel Xeon)."]}}